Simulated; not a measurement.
{"formula": "Ni2Cu2Zn3", "space_group": "Cmmm", "property": "Bader charges", "method": {"name": "r²SCAN, with Bader's analysis of the density", "program": "our DFT code", "known_error": "In our tests on over 100 crystals, our DFT code's and VASP's mean charges of an element differed by 0.01 e in the median, and by about 0.3 e at most, in perchlorates, where our DFT code's match a calculation with all the electrons."}, "notes": ["A Bader charge is not an oxidation state: in a salt it's usually smaller, and in an alloy it also counts how the atoms share the space.", "Our own script averages the atoms' charges, and gives any maximum of the density on a bond between two like atoms of a non-metal or metalloid to those atoms.", "Electrons between the atoms, as in an electride, count as an atom's unless the density has a maximum there."], "structure": {"cell": {"a": 3.553, "b": 18.396, "c": 2.572}, "sites": [["Ni", "4i", 0, 0.0694, 0], ["Cu", "4i", 0, 0.2069, 0], ["Zn", "2c", 0.5, 0, 0.5], ["Zn", "4j", 0, 0.3582, 0.5]], "relaxed_in": "r²SCAN", "starting_structure": "a calculated one from the Alexandria database"}, "values": {"mean_charges_e": {"Ni": -0.22, "Cu": -0.11, "Zn": 0.22}, "mean_basin_volumes_Å3": {"Ni": 12.1, "Cu": 12.5, "Zn": 11.6}}, "ground_state": {"method": "r²SCAN", "program": "our DFT code", "energy_above_hull_meV_per_atom": 72, "magnetic_order": "none"}, "run_times": {"this_property": ["Our DFT code, r²SCAN single point with Bader charges (7 atoms, 1,040 k-points): 34 s on 4 vCPUs (AMD EPYC)."]}}